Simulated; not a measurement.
{"formula": "BeZnSi2As4", "space_group": "I-4", "property": "point defect", "of": {"defect": "Be on Zn's site"}, "method": {"name": "HSE06 supercell at one k-point, with the atoms held where r²SCAN left them after a search in PBEsol, and corrected for its size", "program": "VASP 6.6.1, with our DFT code for the band gap and the permittivities, and pydefect 0.10.1 for the correction", "known_error": "This sort of defect wasn't checked systematically, but donors' levels deeper than 0.1 eV were 0.3 eV from measured ones on average, and anion vacancies' 0.5 eV."}, "notes": ["Charges from +2 to −2 were calculated, in a supercell of 48 atoms whose images lie 10.2 Å apart. There, at one mean-value k-point, away from Γ, VASP relaxed 14 defect structures with PBEsol, and then, with r²SCAN, the best at each charge that the defect held. A relaxation stops, often at its first step in the second functional, once it is predicted to gain under 4 meV more in the first or 8 meV in the second, and that gain is counted. One that runs out of steps may have up to 50 meV left. The size correction (after Kumagai and Oba) uses a static permittivity of 11.5 to 11.7 by axis.", "VASP then ran HSE06 on one of the defect's structures and on the perfect cell, with the atoms held. Those are the states that were stable in r²SCAN or might become so, and the hybrid hasn't tested any other charge. The valence-band top is the perfect cell's highest level, moved by r²SCAN's step from its k-point to the true top, and the gap of 1.8 eV is HSE06's by our DFT code.", "An electron that might trap itself beside it wasn't sought. Only the nearest neighbours are listed, so longer bonds may be left out.", "The remaining notes are on the crystal's structure and ground state.", "The gap in r²SCAN is typically 20 to 30% too narrow, by our tests."], "values": {"host_band_gap_eV": 1.76, "stable_charges": [0], "transition_levels": []}, "structure": {"cell": {"a": 5.464, "c": 10.814}, "sites": [["Be", "2a", 0, 0, 0], ["Zn", "2c", 0, 0.5, 0.25], ["Si", "2b", 0, 0, 0.5], ["Si", "2d", 0, 0.5, 0.75], ["As", "8g", 0.2374, 0.248, 0.8802]], "relaxed_in": "r²SCAN", "starting_structure": "a calculated one from the Open Quantum Materials Database"}, "ground_state": {"method": "r²SCAN", "program": "our DFT code", "energy_above_hull_meV_per_atom": 10, "magnetic_order": "none"}, "notes_on_the_results": {"notes": ["The defect is neutral at every Fermi level, with no level found in the gap. No positive state was found to be stable in the gap. No negative state was found to be stable in the gap.", "Counting from the valence-band top, the study from r²SCAN's energies, in the same gap, has no level in the gap.", "At a charge of 0, it has 4 As at 2.29 Å, where Zn had 4 As at 2.42 Å."]}, "run_times": {"this_property": ["Our DFT code, r²SCAN single point (8 atoms, 75 k-points): 8 s on 4 vCPUs (AMD EPYC).", "Our DFT code, HSE06 single point with band energies (8 atoms, 5×5×5 k-mesh, bands at 4 k-points): 80 s on 16 vCPUs (AMD EPYC).", "Our DFT code, r²SCAN single point with band energies (8 atoms, 128 k-points, bands at 4 k-points): 11 s on 4 vCPUs (AMD EPYC).", "Our DFT code, r²SCAN DFPT Γ-point phonons, permittivity and Born charges with their ground state (8 atoms, 128 k-points, 432-point k-mesh for the density and further k-points of its own for the field's response): 55 s on 16 vCPUs (AMD EPYC).", "pydefect, finite-size charge corrections, 11 runs: 2 to 3 s each on 4 vCPUs (AMD EPYC), summing to 32 s.", "Its runs, timed or not, include those on the perfect crystal, and the semilocal search for the defect's structures."]}}